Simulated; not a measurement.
{"formula": "C26H28Cl2CuN4O8", "space_group": "P-1", "property": "refractive index and optical absorption", "method": {"name": "r²SCAN+rVV10 by independent particles, moved to HSE06's gap, without excitons, local fields, phonons or spin–orbit coupling", "program": "dft", "known_error": "We have no test on magnets, and in our tests on 54 other crystals with direct gaps over 1.2 eV, it missed the refractive index measured below the gap by 3% on average."}, "notes": ["In a magnet one shift for all transitions is crude, and those within an ion's own shell, which colour many such crystals, are missing. Local fields, which are strong in a molecule or a molecular ion, would lower the index most along its bonds, and can halve the birefringence, though they hardly changed a carbonate's.", "The onsets share the error of HSE06's gap. In our tests on nine magnetic oxides of copper, HSE06's gap was always wider than the measured one, by 1.4 eV on average.", "Coordinates of k are in the reciprocal axes of the conventional cell.", "The remaining notes are on the crystal's structure and ground state.", "r²SCAN binds monovalent Cu in oxides too weakly against divalent Cu and the metal, by about 0.1 eV for each Cu atom in our test against measurement. So it makes Cu₂O unstable against CuO and Cu, though the real one is stable. r²SCAN binds monovalent Cu in halides too weakly against divalent Cu and the metal, by 0.3 to 0.5 eV for each Cu atom in our tests against measurement. So it makes the real CuCl, CuBr and CuI unstable, and halides with less Cu too stable.", "Without a U, the gap in r²SCAN+rVV10 of a compound with moments on an open d shell can be several times too narrow.", "r²SCAN+rVV10 can choose the wrong magnetic order, or give one to a crystal that really has none."], "caution": "Some of these results are doubtful; see the notes after them.", "values": {"refractive_index_at_long_wavelengths": 1.72, "electronic_permittivity": 2.97, "refractive_index_at_589_nm": 1.75, "refractive_index_at_589_nm_by_polarisation": {"at 23° from a": 1.58, "at 52° from b": 1.82, "at 24° from c": 1.85}, "birefringence_at_long_wavelengths": 0.24, "birefringence_at_589_nm": 0.264, "abbe_number": 31, "onset_of_direct_absorption_at_1_per_μm_eV": 4.02, "onset_above_band_gap_eV": 0.51, "onset_of_direct_absorption_at_10_per_μm_eV": 4.78, "direct_absorption_at_589_nm_per_μm": 0, "efficiency_of_an_ideal_solar_cell_0.5_μm_thick_by_direct_absorption_percent": 0.1}, "structure": {"cell": {"a": 6.968, "b": 8.849, "c": 11.016, "alpha": 106.29, "beta": 94.05, "gamma": 102.26}, "sites": [["N", "2i", 0.2726, 0.9258, 0.6808], ["N", "2i", 0.443, 0.1708, 0.7893], ["H", "2i", 0.0115, 0.7435, 0.6449], ["H", "2i", 0.1252, 0.3392, 0.808], ["H", "2i", 0.1994, 0.6931, 0.5539], ["H", "2i", 0.1336, 0.8539, 0.4131], ["H", "2i", 0.1462, 0.5525, 0.0441], ["H", "2i", 0.2, 0.6388, 0.2102], ["H", "2i", 0.2138, 0.0737, 0.3101], ["H", "2i", 0.2165, 0.7479, 0.8433], ["H", "2i", 0.3772, 0.9879, 0.8811], ["H", "2i", 0.4028, 0.692, 0.7544], ["H", "2i", 0.4064, 0.3453, 0.4304], ["H", "2i", 0.4697, 0.7224, 0.0166], ["H", "2i", 0.4644, 0.5845, 0.3377], ["H", "2i", 0.4962, 0.5874, 0.1049], ["Cu", "1a", 0, 0, 0], ["C", "2i", 0.1352, 0.5102, 0.727], ["C", "2i", 0.1251, 0.7966, 0.1091], ["C", "2i", 0.1709, 0.7539, 0.6491], ["C", "2i", 0.2206, 0.9747, 0.4664], ["C", "2i", 0.2232, 0.6629, 0.1199], ["C", "2i", 0.2428, 0.683, 0.7481], ["C", "2i", 0.2663, 0.0975, 0.4102], ["C", "2i", 0.2899, 0.0162, 0.5958], ["C", "2i", 0.3651, 0.0225, 0.795], ["C", "2i", 0.3775, 0.2542, 0.4797], ["C", "2i", 0.4001, 0.1727, 0.6651], ["C", "2i", 0.4408, 0.6935, 0.1044], ["C", "2i", 0.4482, 0.2952, 0.6084], ["O", "2i", -0.0201, 0.8172, 0.1672], ["O", "2i", 0.001, 0.5673, 0.3575], ["O", "2i", 0.1918, 0.8807, 0.0378], ["O", "2i", 0.2054, 0.4536, 0.8157], ["Cl", "2i", 0.2029, 0.2356, 0.1317]], "relaxed_in": "r²SCAN+rVV10", "starting_structure": "a measured one from the Crystallography Open Database"}, "ground_state": {"method": "r²SCAN+rVV10", "program": "dft", "energy_above_hull_meV_per_atom": 183, "magnetic_order": "ferromagnetic", "kind_of_order_is_decided_in_this_method": false}, "notes_on_the_results": {"notes": ["Every transition is moved up by 1.45 eV, which makes the least direct gap 3.66 eV, as in HSE06. The band gap in HSE06 is 3.51 eV, and without a phonon or the flip of a spin nothing is absorbed between the two.", "The transition across r²SCAN+rVV10's least direct gap, at the zone-boundary point k = (0.5, −0.5, 0.5), is forbidden or nearly so: its Kane energy 2|p|²/m is under 0.01 eV. The first transition at that point whose mean Kane energy is 1 eV or more lies 1.81 eV higher.", "Direct absorption that is under 1 per μm, but can still matter in a thick piece, begins at the least direct gap of 3.66 eV.", "Some polarisation reaches 1 per μm at 3.88 eV, but from 4.94 to 5.15 eV none does, and only at 5.32 eV do they all. The first polarisation lies at 19° from b and the last at 39° from c, 83° apart. In between, the strongest absorption falls back to 0.00 per μm, at 5.06 eV.", "Up to 11 eV, the mean ε₂, smoothed by 0.1 eV, has peaks of 0.70 at 4.8 eV, 4.2 at 5.8 eV, 2.6 at 6.8 eV and 2.9 at 8.9 eV.", "A weaker band lies below the main absorption, and the onset at 1 per μm may be either's.", "The remaining notes are on the crystal's structure and ground state.", "Its volume ends 6% smaller than in the measured structure from which it began. The calculation leaves out thermal and zero-point expansion.", "The magnetic order is undecided, since the lowest states are too close to rank with confidence.", "The gap depends on the order: in r²SCAN+rVV10 and on the same k-points, another state, with opposed spins and no net moment, has a gap that is 0.08 eV wider."]}, "run_times": {"this_property": ["HSE06 single point with band energies (69 atoms, 12 k-points, bands at 9 k-points, spin-polarised): 2.3 min on 32 vCPUs (Intel Xeon).", "r²SCAN+rVV10 single point with independent-particle optics (69 atoms, 72 k-points, 36-point k-mesh for the optics, 276 bands, k·p interpolation between the k-points, spin-polarised): 4.9 min on 16 vCPUs (Intel Xeon).", "r²SCAN+rVV10 single point with independent-particle optics (69 atoms, 72 k-points, 1 k-point for the optics, 88 empty bands, spin-polarised): 3.0 min on 16 vCPUs (Intel Xeon).", "Together these used 3.3 vCPU-hours."]}}